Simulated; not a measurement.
{"formula": "BaZrS3", "space_group": "Pnma", "property": "point defect", "of": {"defect": "interstitial S"}, "method": {"name": "HSE06 supercell at one k-point, with the atoms held where r²SCAN+rVV10 left them after a search in PBEsol, and corrected for its size", "program": "VASP 6.6.1, with our DFT code for the band gap and the permittivities, and pydefect 0.10.1 for the correction", "known_error": "This sort of defect wasn't checked systematically, but donors' levels deeper than 0.1 eV were 0.3 eV from measured ones on average, and anion vacancies' 0.5 eV."}, "notes": ["Charges from +4 to −2 were calculated, in a supercell of 60 atoms whose images lie 10.0 Å apart. There, at one mean-value k-point, away from Γ, VASP relaxed 23 defect structures with PBEsol, and then, with r²SCAN+rVV10, the best at each charge that the defect held. A relaxation stops, often at its first step in the second functional, once it is predicted to gain under 4 meV more in the first or 8 meV in the second, and that gain is counted. One that runs out of steps may have up to 50 meV left. The size correction (after Kumagai and Oba) uses a static permittivity of 59 to 66 by axis.", "Only its likeliest places were calculated, so a lower one may have been missed. Only the nearest neighbours are listed, so longer bonds may be left out.", "The remaining notes are on the crystal's structure and ground state.", "The gap in r²SCAN+rVV10 is typically 20 to 30% too narrow, by our tests."], "caution": "Some of these results are doubtful; see the notes after them.", "values": {"host_band_gap_eV": 1.81, "stable_charges": [4, 2, 0], "further_charges_may_be_stable": true, "transition_levels": [{"charges": "+4/+2", "above_valence_band_eV": 0.59, "below_conduction_band_eV": 1.22}, {"charges": "+2/0", "above_valence_band_eV": 0.76, "below_conduction_band_eV": 1.05}]}, "structure": {"cell": {"a": 7.098, "b": 9.993, "c": 7.011}, "sites": [["Ba", "4c", 0.0467, 0.25, 0.4902], ["Zr", "4a", 0, 0, 0], ["S", "4c", 0.4951, 0.25, 0.5633], ["S", "8d", 0.2105, 0.533, 0.7105]], "relaxed_in": "r²SCAN+rVV10", "starting_structure": "a calculated one from the Materials Project"}, "ground_state": {"method": "r²SCAN+rVV10", "program": "our DFT code", "energy_above_hull_meV_per_atom": 0, "magnetic_order": "none"}, "notes_on_the_results": {"notes": ["VASP then ran HSE06 on five of the defect's structures and on the perfect cell, with the atoms held. Those are the states that were stable in r²SCAN or might become so, and the hybrid hasn't tested any other charge. The valence-band top is the perfect cell's highest level, moved by r²SCAN's step from its k-point to the true top, and the gap of 1.8 eV is HSE06's by our DFT code.", "As the Fermi level rises through the gap, the defect's charge goes from +4 to +2, then 0. (+4/+2) lies 0.59 eV above the valence-band top and 1.22 eV below the conduction-band bottom. It takes more than one electron at once (negative U), and there the charge +3 lies 0.29 eV higher. (+2/0) lies 0.76 eV above the valence-band top and 1.05 eV below the conduction-band bottom. It takes more than one electron at once (negative U), and there the charge +1 lies 0.45 eV higher. No negative state was found to be stable in the gap.", "Counting from the valence-band top, the study from r²SCAN+rVV10's energies, in the same gap, has (+4/+2) at 0.46 eV; (+2/0) at 0.74 eV.", "At a charge of 0, it has 1 S at 2.09 Å and 1 Zr at 2.46 Å, and one S atom has moved 0.7 Å away from it. At a charge of +2, it has 4 S at 2.25 to 2.50 Å, and one Ba atom has moved 0.8 Å away from it. At a charge of +4, it has 2 S at 2.09 to 2.12 Å and 1 Zr at 2.54 Å, and one S atom has moved 1.4 Å off its site.", "At a charge of +4 at least one starting structure didn't settle, or rearranged the whole cell, and is left out. The search stops at a charge of +4, though the defect has more electrons to lose. So a level may be missing where the Fermi level is low."]}, "run_times": {"this_property": ["Our DFT code, r²SCAN single point, 2 runs (20 atoms): 14 s (24 k-points) and 29 s (90 k-points) on 4 vCPUs (Intel Xeon 6975P-C).", "Our DFT code, r²SCAN single point with band energies, 4 runs (20 atoms): from 12 s (32 k-points, bands at 4 k-points) to 36 s (24 k-points, bands at 57 k-points) on 4 vCPUs, summing to 1.8 min.", "Our DFT code, HSE06 single point with band energies (20 atoms, 32 k-points, bands at 4 k-points): 2.2 min on 32 vCPUs (AMD EPYC).", "Our DFT code, r²SCAN DFPT Γ-point phonons, permittivity and Born charges with their ground state (20 atoms, 72 k-points, further k-points of its own for the field's response): 2.7 min on 16 vCPUs (AMD EPYC).", "pydefect, finite-size charge corrections, 28 runs: 2 to 4 s each on 4 vCPUs (AMD EPYC), summing to 79 s.", "Its runs, timed or not, include those on the perfect crystal, and the semilocal search for the defect's structures."]}}